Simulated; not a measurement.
{"formula": "Mo3B", "space_group": "Cmcm", "property": "electric field gradients and quadrupole couplings", "method": {"name": "r²SCAN", "program": "dft", "known_error": "In our tests on 74 crystals, 83 quadrupole couplings of various elements lay typically 10% from the measured ones, and within 25% four times in five, though small ones can be far off."}, "notes": ["The gradients are for atoms at rest. Vzz is the tensor's principal value of largest size. A coupling is the size of eQVzz/h, for the isotope's tabulated quadrupole moment Q (Stone, IAEA, INDC(NDS)-0833, 2021). A site's number counts its element's sites in the structure's order."], "caution": "Some of these results are doubtful; see the notes after them.", "values": {"sites": {"Mo1": {"Vzz_1e21_V_per_m2": -2.08, "asymmetry": 0.88, "isotope": "95Mo", "quadrupole_coupling_size_MHz": 1.11, "highest_NQR_line_MHz": 0.299}, "Mo2": {"Vzz_1e21_V_per_m2": 2.95, "asymmetry": 0.87, "isotope": "95Mo", "quadrupole_coupling_size_MHz": 1.57, "highest_NQR_line_MHz": 0.425}, "B": {"Vzz_1e21_V_per_m2": 0.33, "asymmetry": 0.21, "Vzz_axis": "along b", "isotope": "11B", "quadrupole_coupling_size_MHz": 0.321, "highest_NQR_line_MHz": 0.162}}}, "structure": {"cell": {"a": 3.143, "b": 9.151, "c": 7.31}, "sites": [["Mo", "4c", 0, 0.058, 0.25], ["Mo", "8f", 0, 0.3548, 0.0566], ["B", "4c", 0, 0.7561, 0.25]], "relaxed_in": "r²SCAN", "starting_structure": "a calculated one from the Alexandria database"}, "ground_state": {"method": "r²SCAN", "program": "dft", "energy_above_hull_meV_per_atom": 79, "magnetic_order": "none"}, "notes_on_the_results": {"notes": ["By Löwdin's projections, B's p orbital along the axis of Vzz holds 0.90 electrons, and the two across it 0.90 each on average. These counts move charge from anions to cations, so they compare only between sites with like neighbours, and to about 0.03 electron. In our tests an imbalance of under 0.2 electron followed the gradient poorly.", "At Mo1 and Mo2, a coarser mesh of k-points may change the gradient by up to a quarter, or by 0.04 × 10²¹ V/m² where it is small.", "Where the asymmetry is near 1, Vzz's sign and axis say little."]}, "run_times": {"this_property": ["r²SCAN single point with electric field gradients, 2 runs (8 atoms): 11 s (1,800 k-points) and 15 s (3,888 k-points) on 16 vCPUs (AMD EPYC).", "r²SCAN single point (8 atoms, 800 k-points): 19 s on 4 vCPUs (AMD EPYC).", "Together these used 8.2 vCPU-minutes."]}}